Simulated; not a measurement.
{"formula": "Gd3Co4Ge13", "space_group": "Pm-3n", "property": "magnetic ground state among collinear orders", "method": {"name": "r²SCAN", "program": "dft", "known_error": "On compounds whose moments are Gd's in our tests, it told rightly whether a magnet has a net moment or is an antiferromagnet in 74 of 88, and gave a net moment to 14 of the 68 antiferromagnets. Its competing phases and elements may have used any of our builds. Put on one zero, their energies agreed within 0.13 meV per atom in nine of ten, but about one magnetic run in fifty ended in another state."}, "notes": ["The moments are spins alone, and a site's is that within a sphere whose radius is about 0.4 of its atom's shortest bond.", "r²SCAN puts the magnetic metals Cr, Fe and Co too low in energy beside many of their compounds, so one that has been made can seem unstable, most of all where that element is among its competing phases.", "r²SCAN can choose the wrong magnetic order in a metal."], "caution": "Some of these results are doubtful; see the notes after them.", "structure": {"cell": {"a": 8.754}, "sites": [["Gd", "6c", 0.25, 0, 0.5], ["Co", "8e", 0.25, 0.25, 0.25], ["Ge", "2a", 0, 0, 0], ["Ge", "24k", 0, 0.1532, 0.3021]], "relaxed_in": "r²SCAN", "starting_structure": "a calculated one from the Materials Project"}, "values": {"magnetic_order": "antiferromagnetic", "kind_of_order_is_decided_in_this_method": false, "net_moment_μB_per_formula_unit": 0.0, "site_moments_μB": {"Gd": [7.06, -7.06]}, "list_of_orders": [{"order": "the ground state's order (spins opposed in all of the Gd–Gd pairs at 4.38 Å and half at 5.36 Å)", "energy_meV_per_magnetic_atom": -3.9}, {"order": "spins opposed in 2/3 of the Gd–Gd pairs at 4.38 Å and half at 5.36 Å", "energy_meV_per_magnetic_atom": -2.9}, {"order": "spins opposed in 1/3 of the Gd–Gd pairs at 4.38 Å and 2/3 at 5.36 Å", "energy_meV_per_magnetic_atom": -2.0}, {"order": "spins opposed in 1/3 of the Gd–Gd pairs at 4.38 Å and 1/3 at 5.36 Å", "energy_meV_per_magnetic_atom": -1.6}, {"order": "parallel spins", "energy_meV_per_magnetic_atom": 0}]}, "ground_state": {"method": "r²SCAN", "program": "dft", "energy_above_hull_meV_per_atom": 74}, "notes_on_the_results": {"notes": ["By their coarse meshes of k-points, the list's energies can be several meV off.", "The magnetic order is undecided, since the lowest states are too close to rank with confidence. One of them has a net moment of 7.0 μB per formula unit, and the values are for another. Spins are opposed in all of the Gd–Gd pairs at 4.38 Å and in half at 5.36 Å. The spins form alternating (111) layers, 2.5 Å apart.", "This is the lowest state found from eight collinear starts. The list's distances and energies, per Gd, are from rougher runs with fewer k-points, on the structure relaxed from parallel spins. With the two compared states relaxed and with the full k-points, this state lies 3.0 meV per Gd below parallel spins. The list leaves out further states, from −1.0 up."]}}